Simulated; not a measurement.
{"formula": "BiAlCl6", "space_group": "P2_1/c", "property": "phonon spectrum", "method": {"name": "harmonic phonons by finite displacements in r²SCAN+rVV10", "program": "The DFT code for the forces and phonopy 4.13 for the interpolation, with our own scripts for the force constants and sums", "known_error": "In our tests of r²SCAN on insulators without moments, the highest optical frequency at Γ, without any longitudinal shift, was typically 1.3% from the measured one (91 crystals) and the entropy at 298 K 1.2% (62), with nine in ten within about 6 and 4%, but one soft polar mode was 30% too low."}, "notes": ["The force constants are from frozen waves at 8 distinct wavevectors, on a superlattice that is at least 15 Å across.", "The LO–TO splitting is from Born charges and ε∞ found by perturbation theory with r²SCAN.", "The sums over the modes are given whether or not the crystal survives to each temperature, and leave out anharmonicity and thermal expansion.", "An instability between the calculated wavevectors could be missed, as could a weak one to a uniform strain.", "The Debye temperature is that of a Debye spectrum with the same mean frequency, and can lie far from the usual one, which rests on the sound waves.", "The dispersion's lines are in the reciprocal axes of the conventional cell, and run from Γ up to the wave that doubles the primitive cell. A point with * is interpolated, which is least sure for the lowest branches, and can make a real mode imaginary. At ζ = 0 the longitudinal modes have their shift for that direction. Only the lowest and the highest modes are listed, and … stands for the rest.", "Wavevectors q are in the reciprocal axes of the conventional cell.", "The vibrations are calculated without spin–orbit coupling, which can shift them with such heavy atoms.", "The remaining notes are on the crystal's structure and ground state.", "Without spin–orbit coupling, the gap in r²SCAN+rVV10 of a compound of Pb, Bi or Po can be far wider than the real one, as it is in PbTe and Bi₂Te₃.", "With spin–orbit coupling a gap in r²SCAN+rVV10 is usually too narrow, so it needn't be nearer the real one than the gap without."], "values": {"has_imaginary_modes": false, "highest_frequency_cm-1": 533, "optical_frequencies_at_gamma_cm-1": [23, 26, 35, 40, 41, 43, 44, 47, 50, 53, 53, 54, 56, 60, 62, 63, 64, 66, 69, 70, 74, 74, 74, 77, 85, 86, 88, 89, 90, 94, 96, 97, 98, 103, 103, 104, 105, 106, 108, 109, 111, 114, 117, 119, 120, 120, 128, 129, 137, 155, 161, 162, 169, 171, 173, 173, 173, 175, 179, 180, 189, 189, 195, 196, 200, 208, 210, 217, 223, 236, 237, 246, 246, 327, 328, 331, 333, 346, 347, 349, 351, 461, 471, 476, 480, 480, 483, 485, 495, 504, 506, 510, 533], "frequencies_at_zone_boundary_cm-1": {"q = (0, 1/2, 0)": [17, 17, 24, 24, 34, 34, 36, 36, 42, 42, 46, 46, 54, 54, 58, 58, 61, 61, 65, 65, 69, 69, 72, 72, 74, 74, 80, 80, 85, 85, 92, 92, 94, 94, 100, 100, 103, 103, 105, 105, 107, 107, 113, 113, 115, 115, 122, 122, 124, 124, 132, 132, 159, 159, 166, 166, 171, 171, 174, 174, 178, 178, 185, 185, 193, 193, 204, 204, 208, 208, 224, 224, 238, 238, 246, 246, 328, 328, 332, 332, 347, 347, 350, 350, 465, 465, 479, 479, 483, 483, 490, 490, 507, 507, 531, 531], "q = (0, 1/2, 1/2)": [20, 20, 23, 23, 34, 34, 37, 37, 44, 44, 47, 47, 54, 54, 58, 58, 63, 63, 65, 65, 67, 67, 71, 71, 77, 77, 79, 79, 82, 82, 94, 94, 96, 96, 98, 98, 100, 100, 103, 103, 106, 106, 108, 108, 115, 115, 123, 123, 126, 126, 132, 132, 160, 160, 168, 168, 170, 170, 173, 173, 180, 180, 183, 183, 193, 193, 199, 199, 210, 210, 220, 220, 241, 241, 246, 246, 329, 329, 333, 333, 347, 347, 350, 350, 471, 471, 479, 479, 485, 485, 488, 488, 511, 511, 521, 521], "q = (0, 0, 1/2)": [21, 21, 23, 23, 30, 30, 42, 42, 44, 44, 47, 47, 52, 52, 56, 56, 57, 57, 65, 65, 68, 68, 70, 70, 78, 78, 78, 78, 88, 88, 94, 94, 96, 96, 101, 101, 101, 101, 103, 103, 108, 108, 112, 112, 116, 116, 117, 117, 125, 125, 131, 131, 163, 163, 164, 164, 171, 171, 175, 175, 177, 177, 185, 185, 194, 194, 203, 203, 207, 207, 220, 220, 241, 241, 247, 247, 329, 329, 334, 334, 347, 347, 350, 350, 474, 474, 478, 478, 481, 481, 493, 493, 504, 504, 522, 522], "q = (1/2, 0, 0)": [24, 28, 30, 30, 34, 35, 36, 39, 46, 48, 50, 52, 54, 55, 56, 57, 58, 61, 66, 66, 67, 68, 68, 69, 73, 75, 76, 77, 86, 87, 89, 91, 94, 99, 99, 100, 102, 102, 105, 107, 109, 110, 111, 114, 115, 116, 116, 118, 120, 121, 126, 136, 161, 162, 163, 168, 171, 172, 173, 176, 178, 180, 180, 187, 191, 193, 200, 201, 208, 214, 217, 219, 236, 236, 245, 247, 328, 331, 333, 335, 346, 347, 349, 351, 462, 471, 476, 481, 482, 482, 490, 493, 506, 507, 525, 526], "q = (1/2, 1/2, 0)": [25, 25, 31, 31, 37, 37, 40, 40, 48, 48, 50, 50, 52, 52, 57, 57, 61, 61, 66, 66, 69, 69, 70, 70, 74, 74, 77, 77, 86, 86, 90, 90, 94, 94, 98, 98, 100, 100, 105, 105, 109, 109, 110, 110, 117, 117, 118, 118, 122, 122, 132, 132, 160, 160, 168, 168, 170, 170, 173, 173, 179, 179, 185, 185, 191, 191, 204, 204, 207, 207, 219, 219, 236, 236, 246, 246, 331, 331, 332, 332, 347, 347, 350, 350, 465, 465, 480, 480, 485, 485, 488, 488, 514, 514, 518, 518], "q = (1/2, 0, 1/2)": [26, 26, 32, 32, 35, 35, 41, 41, 46, 46, 49, 49, 55, 55, 56, 56, 61, 61, 61, 61, 66, 66, 70, 70, 72, 72, 75, 75, 87, 87, 94, 94, 95, 95, 100, 100, 103, 103, 104, 104, 106, 106, 111, 111, 116, 116, 121, 121, 123, 123, 128, 128, 161, 161, 163, 163, 171, 171, 175, 175, 177, 177, 185, 185, 195, 195, 203, 203, 207, 207, 218, 218, 238, 238, 246, 246, 327, 327, 335, 335, 347, 347, 350, 350, 471, 471, 480, 480, 482, 482, 490, 490, 506, 506, 522, 522], "q = (1/2, 1/2, 1/2)": [26, 26, 32, 32, 35, 35, 44, 44, 45, 45, 47, 47, 53, 53, 57, 57, 60, 60, 65, 65, 67, 67, 69, 69, 73, 73, 77, 77, 86, 86, 89, 89, 97, 97, 97, 97, 103, 103, 103, 103, 111, 111, 113, 113, 114, 114, 116, 116, 124, 124, 128, 128, 157, 157, 166, 166, 171, 171, 174, 174, 180, 180, 182, 182, 197, 197, 198, 198, 209, 209, 217, 217, 238, 238, 246, 246, 328, 328, 335, 335, 347, 347, 350, 350, 471, 471, 479, 479, 484, 484, 487, 487, 514, 514, 516, 516]}, "dispersion_cm-1": {"(ζ, 0, 0)": {"ζ = 0": [0, 0, 0, 23, 26, 35, 40, 41, 43, 44, 47, 50, 53, 53, 54, 57, 60, "…", 495, 504, 506, 525, 533], "ζ = 1/4*": [15, 18, 24, 27, 31, 36, 39, 40, 44, 44, 49, 51, 51, 52, 58, 58, "…", 494, 505, 506, 525, 529], "ζ = 1/2": [23, 28, 29, 30, 34, 35, 36, 39, 46, 48, 50, 52, 54, 55, 56, "…", 493, 506, 507, 525, 526]}, "(0, ζ, 0)": {"ζ = 0": [0, 0, 0, 23, 26, 35, 40, 41, 44, 44, 47, 50, 53, 53, 54, 60, 61, "…", 495, 504, 510, 530, 533], "ζ = 1/4*": [9, 13, 20, 21, 28, 36, 36, 40, 42, 45, 46, 50, 52, 54, 56, "…", 494, 505, 509, 530, 532], "ζ = 1/2": [17, 17, 24, 24, 34, 34, 36, 36, 42, 42, 46, 46, 54, 54, 58, 58, 61, 61, 65, 65, 69, 69, 72, 72, 74, 74, 80, 80, 85, 85, "…", 479, 479, 483, 483, 490, 490, 507, 507, 531, 531]}, "(0, 0, ζ)": {"ζ = 0": [0, 0, 0, 23, 26, 36, 40, 41, 43, 44, 47, 50, 53, 54, 54, 57, 60, "…", 495, 504, 506, 513, 533], "ζ = 1/4*": [11, 12, 18, 24, 27, 35, 38, 42, 44, 44, 47, 49, 50, 54, 55, "…", 495, 504, 505, 515, 529], "ζ = 1/2": [21, 21, 23, 23, 29, 29, 42, 42, 44, 44, 47, 47, 52, 52, 56, 56, 57, 57, 65, 65, 68, 68, 71, 71, 78, 78, 79, 79, 88, 88, "…", 478, 478, 481, 481, 493, 493, 504, 504, 522, 522]}}, "density_of_states": {"bin_width_cm-1": 40, "percent_of_modes": [7, 22, 20, 6, 14, 7, 2, 0, 8, 0, 0, 3, 7, 2]}, "mean_frequency_cm-1": 181, "mean_frequency_by_element_cm-1": {"Bi": 79, "Al": 362, "Cl": 168}, "debye_temperature_of_the_mean_frequency_K": 347, "widest_gap_cm-1": 110, "branch_groups": [{"branches": 52, "range_cm-1": [0, 137], "kinetic_energy_percent": {"Cl": 74, "Bi": 21}}, {"branches": 20, "range_cm-1": [155, 224], "kinetic_energy_percent": {"Cl": 90}}, {"branches": 4, "range_cm-1": [236, 251], "kinetic_energy_percent": {"Cl": 94}}, {"branches": 4, "range_cm-1": [327, 340], "kinetic_energy_percent": {"Cl": 87, "Bi": 13}}, {"branches": 4, "range_cm-1": [346, 351], "kinetic_energy_percent": {"Cl": 100}}, {"branches": 8, "range_cm-1": [461, 495], "kinetic_energy_percent": {"Al": 63, "Cl": 37}}, {"branches": 4, "range_cm-1": [504, 533], "kinetic_energy_percent": {"Al": 68, "Cl": 31}}], "zero_point_energy_meV_per_atom": 33.6, "vibrational_free_energy_meV_per_atom": {"50 K": 32, "100 K": 26, "200 K": 3, "298 K": -31, "600 K": -177, "1000 K": -429}, "vibrational_entropy_J_per_K_mol_atoms": {"50 K": 6.9, "100 K": 15.8, "200 K": 28.7, "298 K": 37.5, "600 K": 54.0, "1000 K": 66.6}, "isochoric_heat_capacity_J_per_K_mol_atoms": {"50 K": 9.8, "100 K": 15.9, "200 K": 20.9, "298 K": 22.8, "600 K": 24.3, "1000 K": 24.7}, "isochoric_specific_heat_at_298_K_J_per_g_K": 0.406, "mean_on_site_force_constant_N_per_m": {"Bi": 143, "Al": 261, "Cl": 88}, "rms_displacement_along_one_axis_at_298_K_Å": {"Bi": 0.151, "Al": 0.156, "Cl": 0.186}, "rms_displacement_along_one_axis_at_0_K_Å": {"Bi": 0.041, "Al": 0.059, "Cl": 0.068}, "rms_displacement_by_axis_at_298_K_Å": {"Bi": {"a": 0.137, "b": 0.146, "c": 0.17}, "Al": {"a": 0.156, "b": 0.138, "c": 0.173}, "Cl": {"a": 0.189, "b": 0.164, "c": 0.205}}}, "structure": {"cell": {"a": 7.638, "b": 11.821, "c": 10.083, "beta": 93.3}, "sites": [["Bi", "4e", 0.1896, 0.0375, 0.1518], ["Al", "4e", 0.5014, 0.2296, 0.7769], ["Cl", "4e", 0.0171, 0.571, 0.178], ["Cl", "4e", 0.009, 0.6379, 0.5432], ["Cl", "4e", 0.2539, 0.2109, 0.6665], ["Cl", "4e", 0.2814, 0.6632, 0.8261], ["Cl", "4e", 0.4799, 0.5938, 0.1752], ["Cl", "4e", 0.506, 0.1304, 0.9555]], "relaxed_in": "r²SCAN+rVV10", "starting_structure": "a measured one from the Crystallography Open Database"}, "ground_state": {"method": "r²SCAN+rVV10", "program": "dft", "energy_above_hull_meV_per_atom": 12, "magnetic_order": "none"}, "notes_on_the_results": {"notes": ["The optical frequencies at Γ are without the shift of the longitudinal modes, which takes none above the highest.", "The zone's boundary is listed only where a wave doubles the cell. The softest mode there has 48% of its kinetic energy on Bi and 47% on Cl, and moves the atoms mostly along c. Cl moves furthest."]}, "run_times": {"this_property": ["r²SCAN+rVV10 single point, 219 runs: from 10 s (32 atoms, 16 k-points) to 2.3 min (64 atoms, 2×2×2 k-mesh) on 16 vCPUs, summing to 2.4 h.", "r²SCAN DFPT permittivity and Born charges with their ground state (32 atoms, 12 k-points, further k-points of its own for the field's response): 40 s on 16 vCPUs (AMD EPYC).", "phonopy, phonon spectrum and thermal properties from given force constants (32 atoms): 17 s on 4 vCPUs (Intel Xeon).", "phonopy, phonon density of states from given force constants (32 atoms): 2 s on 4 vCPUs (Intel Xeon).", "phonopy, phonon dispersion from given force constants (32 atoms): 2 s on 4 vCPUs (Intel Xeon).", "Together these used 38 vCPU-hours."]}}